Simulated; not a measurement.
{"formula": "KAuZrS3", "space_group": "P2_1/m", "property": "electric field gradients and quadrupole couplings", "method": {"name": "r²SCAN", "program": "dft", "known_error": "These runs use's own PAW data, which differ from the ground state's."}, "notes": ["The gradients are for atoms at rest. Vzz is the tensor's principal value of largest size. A coupling is the size of eQVzz/h, for the isotope's tabulated quadrupole moment Q (Stone, IAEA, INDC(NDS)-0833, 2021). A site's number counts its element's sites in the structure's order.", "Spin–orbit coupling is left out, which can move the gradients at and beside Au. In our tests it moved some heavy elements' by next to nothing, and Bi's in Bi₂Se₃ by over half."], "caution": "Some of these results are doubtful; see the notes after them.", "structure": {"cell": {"a": 8.468, "b": 3.735, "c": 9.56, "beta": 108.76}, "sites": [["K", "2e", 0.2127, 0.25, 0.2335], ["Au", "2e", 0.116, 0.25, 0.541], ["Zr", "2e", 0.6793, 0.25, 0.1562], ["S", "2e", 0.1235, 0.25, 0.8607], ["S", "2e", 0.5455, 0.25, 0.8689], ["S", "2e", 0.6917, 0.25, 0.4271]], "relaxed_in": "r²SCAN", "starting_structure": "a calculated one from the Alexandria database"}, "values": {"sites": {"K": {"Vzz_1e21_V_per_m2": -1.54, "asymmetry": 0.77, "isotope": "39K", "quadrupole_coupling_size_MHz": 2.25, "highest_NQR_line_MHz": 1.23}, "Au": {"Vzz_1e21_V_per_m2": 24.0, "asymmetry": 0.12, "Vzz_axis": "along c", "isotope": "197Au", "quadrupole_coupling_size_MHz": 317, "highest_NQR_line_MHz": 159}, "Zr": {"Vzz_1e21_V_per_m2": 4.45, "asymmetry": 0.87, "isotope": "91Zr", "quadrupole_coupling_size_MHz": 19.0, "highest_NQR_line_MHz": 5.12}, "S1": {"Vzz_1e21_V_per_m2": 2.17, "asymmetry": 0.23, "isotope": "33S", "quadrupole_coupling_size_MHz": 3.65, "highest_NQR_line_MHz": 1.84}, "S2": {"Vzz_1e21_V_per_m2": -1.33, "asymmetry": 0.3, "isotope": "33S", "quadrupole_coupling_size_MHz": 2.23, "highest_NQR_line_MHz": 1.13}, "S3": {"Vzz_1e21_V_per_m2": -9.03, "asymmetry": 0.13, "isotope": "33S", "quadrupole_coupling_size_MHz": 15.1, "highest_NQR_line_MHz": 7.59}}}, "ground_state": {"method": "r²SCAN", "program": "dft", "energy_above_hull_meV_per_atom": 21, "magnetic_order": "none"}, "notes_on_the_results": {"notes": ["By Löwdin's projections in the DFT code, Au's d orbitals hold 9.58 electrons, and dxy + dx²−y² − (dxz + dyz)/2 − dz² is −0.22, with z along the axis of Vzz. These counts move charge from anions to cations, so they compare only between sites with like neighbours, and to about 0.03 electron. A positive imbalance makes Vzz more positive, but uneven p orbitals, which aren't counted, often outweigh it.", "The gradient at Au is less sure than the known error says. Those of linear gold(I) were 11 to 38% too small, and those of square-planar gold(III) up to 1.9 mm/s off, most of all where the measured one is near zero.", "Where the asymmetry is near 1, Vzz's sign and axis say little.", "The remaining notes are on the crystal's structure and ground state.", "In r²SCAN, a gap as narrow as this crystal's is often half the real one, or less."]}, "run_times": {"this_property": ["r²SCAN single point with electric field gradients (12 atoms, 140 k-points): 40 s on 4 vCPUs (Intel Xeon).", "r²SCAN single point (12 atoms, 140 k-points): 22 s on 4 vCPUs (Intel Xeon).", "Together these used 4.1 vCPU-minutes."]}}